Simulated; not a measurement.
{"formula": "Li4MnSn2Se7", "space_group": "Cc", "property": "band gap", "method": {"name": "HSE06, without phonons or spin–orbit coupling, but for the values that name the coupling", "program": "dft", "known_error": "In our tests on eight chalcogenides of divalent manganese, HSE06 missed the measured gap by 0.3 eV on average, and was about 1 eV too narrow in the one oxide."}, "notes": ["That is with the moments along c, and is only an estimate, since a magnet's band edges may be other states in the two methods.", "The remaining notes are on the crystal's structure and ground state.", "r²SCAN+rVV10 can choose the wrong magnetic order, or give one to a crystal that really has none."], "structure": {"cell": {"a": 18.19, "b": 7.215, "c": 10.738, "beta": 93.21}, "sites": [["Li", "4a", 0, 0.1576, 0], ["Li", "4a", 0.0726, 0.3174, 0.3634], ["Li", "4a", 0.2132, 0.3273, 0.0775], ["Li", "4a", 0.3567, 0.3279, 0.7816], ["Mn", "4a", 0.2854, 0.1496, 0.4251], ["Sn", "4a", 0.1443, 0.1543, 0.7041], ["Sn", "4a", 0.4276, 0.1701, 0.1361], ["Se", "4a", 0.0384, 0.3391, 0.8015], ["Se", "4a", 0.1043, 0.1705, 0.1627], ["Se", "4a", 0.1825, 0.3374, 0.5169], ["Se", "4a", 0.2469, 0.1794, 0.8741], ["Se", "4a", 0.3225, 0.3326, 0.2362], ["Se", "4a", 0.3934, 0.1622, 0.5852], ["Se", "4a", 0.4621, 0.3345, 0.9446]], "relaxed_in": "r²SCAN+rVV10", "starting_structure": "a calculated one from the Materials Project"}, "values": {"band_gap_eV": 2.49, "gap_type": "direct", "valence_top_at": "Γ", "conduction_bottom_at": "Γ", "least_direct_gap_eV": 2.49, "band_gap_with_spin_orbit_eV": 2.42}, "ground_state": {"method": "r²SCAN+rVV10", "program": "dft", "energy_above_hull_meV_per_atom": 0, "band_gap_eV": 1.84, "band_gap_with_spin_orbit_eV": 1.77, "magnetic_order": "antiferromagnetic"}, "notes_on_the_results": {"notes": ["The gap with spin–orbit coupling is HSE06's, less the 0.07 eV that the coupling takes from the gap in r²SCAN+rVV10 on this structure."]}, "run_times": {"this_property": ["HSE06 single point with band energies (28 atoms, 12 k-points, bands at 4 k-points, spin-polarised): 1.8 min on 32 vCPUs (AMD EPYC)."]}}